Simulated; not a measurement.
{"property": "core-level binding energies and their shifts (XPS)", "surface": "bare Ta(110)", "species": "SiMe2(NMe2)2 (bis(dimethylamino)dimethylsilane), adsorbed whole. 2 of its N are each bonded to 1 Ta of the surface.", "structure_from": "r²SCAN+rVV10 in our DFT code relaxed it, after a search with a learned potential. It's the lowest structure found in which the adsorbate stays whole, but the search also met a lower product of a reaction. In that functional it lies at -1.77 eV from the clean slab and the free adsorbate.", "series": ["Core levels after adsorption of SiMe2(NMe2)2 on the close-packed faces of bare metals, changing the metal"], "slab": "The slab was cut from the bulk crystal, with 4 atomic layers. The lowest 2 are held at the bulk's places. Here its cell has 64 Ta, Si, 6 C, 18 H and 2 N in all, on 1.23 nm², which makes 0.81 of the added species per nm².", "definition": "A binding energy is the energy that takes one electron out of that atom's core shell, with the other electrons relaxed and the nuclei held, as in the main line of an X-ray photoelectron spectrum (XPS). It counts from the Fermi level. For a shift from a gas, the clean face's work function is added. A shift is this line less the other, so that a positive one is a higher binding energy. Its initial-state part is the change in the depth of the shell's Kohn–Sham level without a hole, and its final-state part is the rest, which is negative where the hole is better screened. Satellites, multiplets and vibrations are left out.", "method": "Plane-wave PAW DFT in VASP 6.6.1, in r²SCAN, RPBE and PBEsol, all on that one structure, with a cutoff of 450 eV, real-space projectors, Gaussian smearing of 0.15 eV, a shifted 3×3 mesh, and the Coulomb kernel cut off across the vacuum. The PAW files are Ta_pv, Si_GW, C, H and N_GW. Each energy is the difference of two self-consistent total energies, with and without the hole (ΔSCF). The hole is spherical and has no spin, and the rest of the core is frozen. The runs have no spin. The electron goes to the Fermi level. Our own classical correction, for a charge and its mirror image with the calculated dipole, takes out the repulsion of the hole's periodic images. Charges are Bader's, from critic2, and count the hole's own. They're only a rough guide to a shift, since a hole makes its atom's basin swell, and the border between two atoms of one element moves easily. So a species' gain of Bader electrons overstates what the hole draws from the slab, most of all where its atom is bonded to the surface. A bond here is a distance within about 0.4 Å of the sum of two covalent radii.", "scale": "The calculation gives only differences, so each functional is made to match one measured line of each element, which no shift depends on: Si 2p3/2 at 107.1 eV in SiH4 gas (our estimate from the 107.3 eV that Ozaki et al., 2016 give for Si 2p, which we take for the doublet's centre); N 1s at 405.52 eV in NH3 gas (as given by Jana and Herbert, 2023); C 1s at 290.84 eV in CH4 gas (as given by Wang and Chong, 2025); Ta 4f7/2 at 21.6 eV from the Fermi level in tantalum (as given by the X-Ray Data Booklet).", "known_errors": "Our lab check was on faces of metals, clean and with atoms or small molecules. r²SCAN missed 19 measured shifts of the substrate's own top atoms by 0.07 eV on average, or 20% of their mean size (RPBE by 0.06 eV and PBEsol by 0.06 eV), and by 0.1 at most, and had the right sign in 15 of the 15 of 0.2 eV or more. It missed 34 binding energies by 0.20 eV on average, or 0.05% (RPBE by 0.26 eV and PBEsol by 0.27 eV), and by 0.7 at most. In a change of those from one species or surface to another it missed by 0.29 eV, or 23% of the changes' mean size. That met our own marks. It had no case like this one, with such a species on this sort of substrate, so these values' errors may be larger. On the molecules by which we chose the PAW files, r²SCAN's shifts differed on average from those of all-electron PySCF, whose whole core relaxes, by 0.18 eV for Si (7%; 6 molecules; 0.11 eV in the final-state part alone), 0.04 eV for N (1%; 8 molecules; 0.02 eV in the final-state part alone), 0.05 eV for C (1%; 10 molecules; 0.03 eV in the final-state part alone) and 0.19 eV for Ta (6%; 3 molecules; 0.07 eV in the final-state part alone). In tests on Al, Cu or Ru, a line moved by 0.02 eV on average and 0.07 at most with the holes twice as far apart, at the same coverage (6 holes, in PBEsol); by 0.01 eV on average and 0.02 at most with a finer k-mesh (6 holes, in PBEsol); by 0.04 eV on average and 0.14 at most with a cutoff of 600 eV and exact projectors (6 holes, in r²SCAN). At the top of a tall species the holes' distance moved one by 0.11 eV. No thicker slab of a metal was tested. No shift of a surface species from a free molecule was checked against measurements, and such a one also has the error of the face's vacuum level. The lines are for this coverage, and include the field of the species in the other cells. In three PBEsol tests outside metals, a quarter of the coverage moved a line by 0.14 to 0.37 eV, or 14 to 27% of the species' change to the vacuum level. A line also depends on its structure: bonds 0.02 Å shorter moved one molecule's Hf 4f by 0.22 eV.", "substrate": {"about": "Its own lines are of a hole in a supercell of 64 atoms of the bulk crystal, at the slab's calculated lattice. The scales' crystals have lattices of their own, so even a pure metal's line can differ a little from the one that sets its scale.", "binding_energy_eV": {"Ta 4f7/2": {"r²SCAN": 21.57, "RPBE": 21.57, "PBEsol": 21.57}}, "clean_face's_work_function_eV": {"r²SCAN": 4.89, "RPBE": 4.66, "PBEsol": 4.88}, "work_function_with_the_species_in_r²SCAN_eV": 3.08}, "lines": [{"line": "Si 2p3/2", "atom": "Si1", "which_is": "Si in SiMe2(NMe2)2, bonded to 2 N and 2 C", "atoms_like_it_with_itself": 1, "bond_lengths_ang": {"N": [1.81, 1.81], "C": [1.86, 1.88]}, "height_over_the_clean_face's_outermost_heavy_atom_ang": 3.4, "binding_energy_eV": {"r²SCAN": 102.13, "RPBE": 102.06, "PBEsol": 102.0}, "shifts": [{"from": "free SiMe2(NMe2)2's Si bonded to 2 N and 2 C", "eV": {"r²SCAN": 1.08, "RPBE": 0.86, "PBEsol": 0.98}, "initial-state_part_in_r²SCAN_eV": 3.03, "final-state_part_in_r²SCAN_eV": -1.95}], "in_r²SCAN": {"bader_charge_without_and_with_the_hole_e": [2.87, 2.21], "species'_gain_of_bader_electrons_with_the_hole": 0.51, "correction_for_the_hole's_images_already_included_eV": -0.05}}, {"line": "N 1s", "atom": "N2", "which_is": "N in SiMe2(NMe2)2, bonded to 2 C and Si, and to Ta of the surface", "atoms_like_it_with_itself": 2, "bond_lengths_ang": {"C": [1.5, 1.5], "Si": [1.81], "surface Ta": [2.38]}, "height_over_the_clean_face's_outermost_heavy_atom_ang": 2.7, "binding_energy_eV": {"r²SCAN": 399.99, "RPBE": 399.97, "PBEsol": 400.07}, "shifts": [{"from": "free SiMe2(NMe2)2's N bonded to 2 C and Si", "eV": {"r²SCAN": 1.22, "RPBE": 1.03, "PBEsol": 1.14}, "initial-state_part_in_r²SCAN_eV": 3.56, "final-state_part_in_r²SCAN_eV": -2.34}], "in_r²SCAN": {"bader_charge_without_and_with_the_hole_e": [-1.5, -1.33], "species'_gain_of_bader_electrons_with_the_hole": 0.44, "correction_for_the_hole's_images_already_included_eV": -0.03}}, {"line": "C 1s", "atom": "C3", "which_is": "C in SiMe2(NMe2)2, bonded to 3 H and N", "atoms_like_it_with_itself": 4, "bond_lengths_ang": {"H": [1.09, 1.1, 1.1], "N": [1.5]}, "height_over_the_clean_face's_outermost_heavy_atom_ang": 3.2, "binding_energy_eV": {"r²SCAN": 286.06, "RPBE": 286.0, "PBEsol": 285.96}, "shifts": [{"from": "free SiMe2(NMe2)2's C bonded to 3 H and N", "eV": {"r²SCAN": -0.09, "RPBE": -0.3, "PBEsol": -0.17}, "initial-state_part_in_r²SCAN_eV": 2.29, "final-state_part_in_r²SCAN_eV": -2.38}], "in_r²SCAN": {"bader_charge_without_and_with_the_hole_e": [0.26, -0.85], "species'_gain_of_bader_electrons_with_the_hole": 0.46, "range_of_the_like_atoms'_initial-state_shifts_from_this_one_eV": [-0.1, 0.02], "correction_for_the_hole's_images_already_included_eV": -0.02}}, {"line": "C 1s", "atom": "C4", "which_is": "C in SiMe2(NMe2)2, bonded to 3 H and Si", "atoms_like_it_with_itself": 2, "bond_lengths_ang": {"H": [1.09, 1.1, 1.1], "Si": [1.86]}, "height_over_the_clean_face's_outermost_heavy_atom_ang": 3.5, "binding_energy_eV": {"r²SCAN": 284.66, "RPBE": 284.67, "PBEsol": 284.66}, "shifts": [{"from": "free SiMe2(NMe2)2's C bonded to 3 H and Si", "eV": {"r²SCAN": -0.03, "RPBE": -0.22, "PBEsol": -0.1}, "initial-state_part_in_r²SCAN_eV": 2.15, "final-state_part_in_r²SCAN_eV": -2.18}], "in_r²SCAN": {"bader_charge_without_and_with_the_hole_e": [-0.76, -1.46], "species'_gain_of_bader_electrons_with_the_hole": 0.46, "range_of_the_like_atoms'_initial-state_shifts_from_this_one_eV": [0.0, 0.17], "correction_for_the_hole's_images_already_included_eV": -0.04}}, {"line": "Ta 4f7/2", "atom": "Ta5", "which_is": "surface Ta bonded to 10 Ta, and to N of the species", "atoms_like_it_with_itself": 2, "bond_lengths_ang": {"Ta": "2.83 to 3.42", "species N": [2.38]}, "height_over_the_clean_face's_outermost_heavy_atom_ang": 0.3, "binding_energy_eV": {"r²SCAN": 22.25, "RPBE": 22.21, "PBEsol": 22.22}, "shifts": [{"from": "the substrate's own line", "eV": {"r²SCAN": 0.68, "RPBE": 0.65, "PBEsol": 0.66}, "initial-state_part_in_r²SCAN_eV": 0.79, "final-state_part_in_r²SCAN_eV": -0.11}], "in_r²SCAN": {"bader_charge_without_and_with_the_hole_e": [0.2, -0.5], "correction_for_the_hole's_images_already_included_eV": 0.0}}], "agreement_of_the_functionals": {"shifts_whose_sign_they_agree_on": 3, "shifts_whose_sign_they_disagree_on": 0, "other_shifts_within_0.1_eV_of_zero_in_one_or_more": 2, "their_mean_span": "0.17 eV, or 28% of the shifts' mean size"}, "clean_face's_top_atoms'_binding_energies_in_r²SCAN_eV": ["Ta bonded to 10 Ta, 0.0 Å deep: 21.91", "Ta bonded to 14 Ta, 2.2 Å deep: 21.58"], "structure": {"about": "In Å, with z along the outward normal. The atoms with lines are numbered, and the rest of the species and the slab's nearest atoms follow.", "cell_ang": [[11.41, 0.0, 0.0], [-3.803, 10.757, 0.0], [0.0, 0.0, 23.0]], "atoms": ["Si1 0.00 0.00 0.00", "N2 -1.58 -0.53 -0.72", "C3 2.65 -0.11 -0.25", "C4 0.24 1.84 0.05", "Ta5 1.31 -0.60 -3.14", "H -0.70 2.38 0.18", "H 0.87 2.07 0.92", "H 0.75 2.27 -0.82", "C -0.02 -0.55 1.79", "H 0.90 -0.24 2.29", "H -0.14 -1.63 1.95", "H -0.84 -0.05 2.32", "N 1.43 -0.80 -0.77", "C 1.57 -2.22 -0.36", "H 3.54 -0.61 -0.66", "H 2.68 0.93 -0.55", "H 2.70 -0.20 0.85", "H 2.47 -2.64 -0.83", "H 0.71 -2.81 -0.68", "H 1.70 -2.30 0.73", "C -2.62 0.44 -0.23", "C -2.01 -1.85 -0.18", "H -2.46 1.43 -0.66", "H -2.61 0.51 0.86", "H -3.60 0.09 -0.55", "H -1.31 -2.64 -0.46", "H -2.98 -2.11 -0.63", "H -2.12 -1.82 0.91", "Ta -1.54 -0.54 -3.09", "Ta 0.36 2.05 -3.44", "Ta 2.28 -3.31 -3.44", "Ta 4.17 -0.57 -3.45", "Ta -2.54 2.13 -3.46", "Ta 0.35 -1.91 -5.64", "Ta 2.24 0.76 -5.64", "Ta 7.93 -3.26 -3.45", "Ta 7.00 -0.58 -3.47", "Ta -0.64 -3.22 -3.49", "Ta 3.21 2.12 -3.45", "Ta 3.19 -1.92 -5.66", "Ta -0.60 0.75 -5.64"]}, "run_times": ["the ground state of a slab in VASP, in PBEsol and then RPBE and then r²SCAN (91 atoms): 2,591 s on 16 vCPUs (Intel Xeon).", "a core hole of a slab in VASP, in PBEsol and then RPBE and then r²SCAN, 5 runs (91 atoms): 2,206 to 3,617 s each on 16 vCPUs (AMD EPYC, Intel Xeon)."]}